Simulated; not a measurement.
{"step": "AlH2(Me-amd)* → AlH2* + Me-amd*", "abbreviations": {"Me-amd": "N,N'-dimethylacetamidinate, C4H9N2"}, "face": "Ni₂Al₃(10-11)", "about": "Part of a network of reactions for the thermal atomic layer deposition of Ni2Al3 on itself. The slab was cut from the crystal at rev-vdW-DF2's lattice (a = 4.023, c = 4.895 Å), and is 8.5 Å thick, with its lowest 56% of atoms held and Al outermost. In rev-vdW-DF2 it had the lowest surface energy of 27 endings of 9 low-index faces that aren't polar, each in its smallest cell, at chemical potentials midway between those of the film's equilibria with its two neighbouring solids. In rev-vdW-DF2's tests of this slab with Cl, CO and an adatom, a finer k-mesh than the energies' moved an energy of adsorption by up to 0.01 eV (0.9%), a wider cell (where the site was the same) by 0.01 eV (0.9%), and more held layers by 0.04 eV (2.9%), where the percentages are of those energies' mean size.", "method": "Plane-wave PAW DFT in our DFT code. rev-vdW-DF2 made the structures and vibrations, from starts that learned potentials proposed, and r²SCAN+rVV10, optB88-vdW and RPBE are single points on those structures. optB88-vdW is close kin to rev-vdW-DF2, so their agreement shows little, and RPBE has no dispersion, so it binds large fragments too weakly. A star marks what is adsorbed. Each fragment is alone in its cell on a clean face, where a film that grows is crowded and rough. Energies are electronic, with no zero-point energy unless they say so. The slab is Al60Ni30, with its lowest 50 atoms held, in a cell of 1.21 nm² by 27.5 Å, with a dipole correction. Its k-mesh is 2×2 shifted for structures and 3×3 for energies, which are extrapolated from a Gaussian smearing of 0.2 eV. Each energy had a search for lower electronic states. rev-vdW-DF2's also tested for a magnet, and the other methods have spin only where it found one. Wavenumbers are with the slab held still, so by the reduced mass the stretch of a bond to one of its atoms is too low, by up to about half where that atom is much the lighter. Reactants and products are each at their lowest found, and apart, from runs that aren't among those timed here. Free molecules and solids were relaxed in rev-vdW-DF2 too, in cells and meshes of their own, and each method has one cutoff for them and the slab. Atoms count as bonded within 1.22 times the sum of their covalent radii plus 0.1 Å, and hollows of different stacking aren't told apart.", "search": "The learned potential PET-MAD began 32 scans, and refined the lowest, which it also tried at 24 other places. Another learned potential climbed from 32 copies of the lowest tops. A second search began from a low pose of AlH2(Me-amd)* that DFT had relaxed. DFT tried 3 of the lowest paths, and a lower one may exist. Moves between sites and conformers are taken to be faster than the step. One calculator jumped between all these structures, which is the likely cause of any warning on its trajectory's energy.", "known_errors": ["Against 15 barriers of small molecules on Ru, Rh, Ir and NiAl, derived from measurements (three are those of functionals that match molecular beams, one of them RPBE), the mean absolute error was 0.41 eV (46% of the mean size) in rev-vdW-DF2, 0.50 (55%) in r²SCAN+rVV10, 0.35 (39%) in optB88-vdW and 0.16 (18%) in RPBE. On average rev-vdW-DF2 put the 7 from the gas 0.56 eV (77%) too low, the 5 splittings on the surface 0.29 eV (31%) too low and the 3 recombinations 0.28 eV (22%) too high. In rev-vdW-DF2, 29 differences between them of over 0.2 eV (0.87 on average) were 58% off, and 86% had the right sign. So rev-vdW-DF2 missed our pass mark (0.2 eV and 25%, with differences under 50% off and 85% right in sign). RPBE met it. Trends between faces are barely tested. No measured case had a halogen, a precursor or a large ligand, or was on Mo or a silicide.", "In all 26 whole reactions that were checked against tabulated enthalpies (of metal halides, carbonyls and RuO₄), all four methods put the way from the gaseous precursor to the film too far uphill, by a mean 1.6 to 1.9 eV a molecule (47% to 57% of the mean size). Their spread doesn't show this error, and how it's shared among the steps is unknown.", "A random 162 steps were searched again on PET-MAD alone, about three times as hard and from another seed. In rev-vdW-DF2 its top was over 0.1 eV lower (about 14% of a typical barrier) in 24, and that much higher in 11. Only 10 of the lower ones were converged saddles that lead to the products, and those were at most 0.5 eV lower.", "As a test of the program alone, VASP made r²SCAN+rVV10 single points on the same structures for 1099 steps of smaller fragments without spin. Its barriers differed from our DFT code's by a mean 0.004 eV (0.6% of their mean size), and by at most 0.03."], "outcome": "On the lowest proposed path DFT found no saddle, and its start relaxed straight to the products. The top is no stationary point: DFT relaxed it with its reacting coordinates held where PET-MAD's path was highest, and with springs on any other bond within the adsorbate that was about to part.", "top_above_the_reactants_eV": {"r²SCAN+rVV10": 0.6, "optB88-vdW": 0.63, "RPBE": 0.09}, "top_above_the_free_molecule_eV": {"r²SCAN+rVV10": -2.55, "optB88-vdW": -2.38, "RPBE": -1.14, "signs": "agree"}, "reaction_energy_eV": {"rev-vdW-DF2": 0.1, "r²SCAN+rVV10": 0.11, "optB88-vdW": 0.18, "RPBE": -0.48, "range": "0.66 eV, 303% of their mean size (0.08 eV without RPBE)", "signs": "differ, but only by RPBE's"}, "rates": {"about": "By transition-state theory, at kT/h over the highest in free energy of the top and the two sides, with no tunnelling, diffusion or count of equivalent paths. Where two fragments meet, a constant is per site, and is to be multiplied by both coverages. The adsorbate's atoms vibrate harmonically on a rigid slab, with imaginary modes and those under 50 cm⁻¹ raised to that, which understates the entropy of what is loosely bound.", "°C": [200, 300, 400], "forward": {"rev-vdW-DF2_zero_point_change_to_the_top_eV": 0.02, "rev-vdW-DF2_prefactor_over_the_top_at_300_°C_per_s": "5.9e+13", "log10_rate_constant_per_s": {"rev-vdW-DF2": [7.5, 8.6, 9.4], "r²SCAN+rVV10": [7.1, 8.3, 9.2], "optB88-vdW": [6.8, 8.1, 9.0], "RPBE": [12.5, 12.8, 13.0], "range": [5.7, 4.7, 4.0], "range_without_RPBE": [0.7, 0.5, 0.4]}}, "backward": {"rev-vdW-DF2_zero_point_change_to_the_top_eV": -0.01, "rev-vdW-DF2_prefactor_over_the_top_at_300_°C_per_s": "8.9e+11", "log10_rate_constant_per_s": {"rev-vdW-DF2": [7.0, 7.9, 8.5], "r²SCAN+rVV10": [6.8, 7.7, 8.3], "optB88-vdW": [7.2, 8.1, 8.7], "RPBE": [5.9, 7.0, 7.7], "range": [1.3, 1.1, 1.0], "range_without_RPBE": [0.4, 0.4, 0.4]}}, "from_the_gas": {"about": "Of an ideal gas that is trapped at every collision, and then either leaves or takes this step, on 15 sites a nm².", "collisions_per_site_and_s_at_10_Pa": [7600.0, 6900.0, 6300.0], "log10_chance_per_collision": {"rev-vdW-DF2": [0.0, 0.0, 0.0], "r²SCAN+rVV10": [0.0, 0.0, 0.0], "optB88-vdW": [0.0, 0.0, 0.0], "RPBE": [0.0, 0.0, -0.1], "range": [0.0, 0.0, 0.1], "range_without_RPBE": [0.0, 0.0, 0.0]}}}, "in_rev-vdW-DF2": {"apart": {"AlH2(Me-amd)*": "Al to 3 Al; N to 1 Al; C to 1 Al; N to 2 Al; H to 1 Al", "AlH2*": "Al to 4 Al; H to 1 Al (×2)", "Me-amd*": "N to 1 Al (×2)"}, "along_the_path": {"top": {"eV_against_the_top_on_the_structures_mesh": 0.0, "parting_Al1–N6_Å": 2.65, "bonded": "Al to 4 Al; N to 1 Al (×2); H to 1 Al"}, "after": {"eV_against_the_top_on_the_structures_mesh": -0.11, "parting_Al1–N6_Å": 3.18, "bonded": "Al to 4 Al; N to 1 Al (×2); H to 1 Al"}}, "at_the_top": {"bonds_to_the_slab_Å": {"Al1–Al(s)": [2.59, 2.73, 2.76, 2.86], "N6–Al(s)": [1.98], "N12–Al(s)": [1.97], "H17–Al(s)": [1.76]}, "own_bonds_Å": {"C2–N6": 1.47, "N6–C7": 1.35, "C7–C8": 1.51, "C7–N12": 1.33, "N12–C13": 1.47, "Al1–H17": 1.75, "Al1–H18": 1.6}, "bader_charge_e": "not given, as its basins were doubtful", "work_function_eV": {"clean": 3.87, "with_it": 3.36}, "largest_move_of_a_slab_atom_Å": 0.51, "wavenumbers_cm-1": "31 67 100 116 132 159 172 188 203 226 232 249 273 306 372 419 428 519 544 554 582 624 815 957 1001 1020 1078 1083 1102 1124 1143 1155 1294 1338 1363 1370 1403 1418 1419 1438 1442 1455 1458 1498 1789 2899 2913 2950 2970 2977 2994 2997 3000 3090"}}, "notes": ["Another path has a saddle in rev-vdW-DF2, at +0.33 eV from this top.", "No barrier was sought between the gas and its adsorbed state."], "run_times": ["a search for a fragment's poses with the learned potential PET-MAD (108 atoms): 1,201 s on 16 vCPUs (Intel Xeon).", "a search for a step's saddles with the learned potential PET-MAD, 2 runs (108 atoms): 1,085 to 2,685 s each on 16 vCPUs (AMD EPYC, Intel Xeon).", "rev-vdW-DF2 search for a saddle and its ends in our DFT code, with the learned potential PET-MAD choosing the steps, 3 runs (108 atoms): 264 to 1,362 s each on 16 vCPUs (AMD EPYC, Intel Xeon).", "rev-vdW-DF2 relaxation of a slab in our DFT code (90 atoms): 31 s on 16 vCPUs (AMD EPYC).", "rev-vdW-DF2 single point on a slab in our DFT code, with a search for lower electronic states, 3 runs (90 to 108 atoms): 22 to 587 s each on 16 vCPUs (AMD EPYC, Intel Xeon).", "r²SCAN+rVV10 single point on a slab in our DFT code, with a search for lower electronic states, 2 runs (90 to 108 atoms): 171 to 209 s each on 16 vCPUs (AMD EPYC, Intel Xeon).", "optB88-vdW single point on a slab in our DFT code, with a search for lower electronic states, 2 runs (90 to 108 atoms): 118 to 123 s each on 16 vCPUs (Intel Xeon).", "RPBE single point on a slab in our DFT code, with a search for lower electronic states, 2 runs (90 to 108 atoms): 108 to 205 s each on 16 vCPUs (Intel Xeon).", "searches for saddles and their ends with a learned potential, and not DFT (108 atoms): 8 s on one shared H100.", "rev-vdW-DF2 force constants of an adsorbate by finite differences in our DFT code, 3 runs (108 atoms): 508 to 758 s each on 16 vCPUs (AMD EPYC)."]}